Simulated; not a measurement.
{"formula": "Tl3TaSe4", "space_group": "I-43m", "property": "Bader charges", "method": {"name": "r²SCAN+rVV10, with Bader's analysis of the density", "program": "our DFT code", "known_error": "In our tests on over 100 crystals, our DFT code's and VASP's mean charges of an element differed by 0.01 e in the median, and by about 0.3 e at most, in perchlorates, where our DFT code's match a calculation with all the electrons."}, "notes": ["A Bader charge is not an oxidation state: in a salt it's usually smaller, and in an alloy it also counts how the atoms share the space.", "Our own script averages the atoms' charges, and gives any maximum of the density on a bond between two like atoms of a non-metal or metalloid to those atoms.", "The values leave out spin–orbit coupling.", "The remaining notes are on the crystal's structure and ground state.", "The gap in r²SCAN+rVV10 is typically 20 to 30% too narrow, by our tests.", "With spin–orbit coupling a gap in r²SCAN+rVV10 is usually too narrow, so it needn't be nearer the real one than the gap without."], "structure": {"cell": {"a": 7.873}, "sites": [["Tl", "6b", 0, 0.5, 0.5], ["Ta", "2a", 0, 0, 0], ["Se", "8c", 0.176, 0.176, 0.176]], "relaxed_in": "r²SCAN+rVV10", "starting_structure": "a calculated one from the Materials Project"}, "values": {"mean_charges_e": {"Tl": 0.56, "Ta": 1.8, "Se": -0.87}, "mean_basin_volumes_Å3": {"Tl": 30.4, "Ta": 15.9, "Se": 34.2}}, "ground_state": {"method": "r²SCAN+rVV10", "program": "our DFT code", "energy_above_hull_meV_per_atom": 0, "magnetic_order": "none"}, "run_times": {"this_property": ["Our DFT code, r²SCAN+rVV10 single point with Bader charges (8 atoms, 6×6×6 k-mesh): 17 s on 4 vCPUs (AMD EPYC)."]}}